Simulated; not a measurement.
{"formula": "Cu2CdGeTe3S", "space_group": "Cm", "property": "quasiparticle band gap", "method": {"name": "G₀W₀ from HSE06 with the DFT code's correction for the incomplete basis, without phonons or spin–orbit coupling, but for the values that name the coupling", "program": "The DFT code, with the basis correction from", "known_error": "In our tests on 40 compounds of Cu, G₀W₀ from HSE06 with the basis correction and the self-energy's diagonal alone missed 27 measured band gaps by 0.2 eV on average (by 5% in the median) and by 0.9 at worst, and was too wide in 20 and too narrow in 7. It lay from 0.15 eV above to 0.96 eV above the 13 measured optical gaps, which excitons can lower, and differed from them by 14% in the median. Spin–orbit coupling was included in 1 of those tests."}, "notes": ["For the gap with spin–orbit coupling, each band edge is moved as the coupling moves it in r²SCAN.", "Coordinates of k are in the reciprocal axes of the conventional cell.", "The remaining notes are on the crystal's structure and ground state.", "The ground state's two gaps alone don't show whether spin–orbit coupling has inverted the bands."], "caution": "Some of these results are doubtful; see the notes after them.", "structure": {"cell": {"a": 8.445, "b": 8.477, "c": 7.086, "beta": 125.56}, "sites": [["Cu", "4b", 0, 0.2242, 0], ["Cd", "2a", 0.4713, 0, 0.4572], ["Ge", "2a", 0.0076, 0, 0.4664], ["Te", "2a", 0.6253, 0, 0.1921], ["Te", "4b", 0.1309, 0.2377, 0.7524], ["S", "2a", 0.0962, 0, 0.2144]], "relaxed_in": "r²SCAN+rVV10", "starting_structure": "a calculated one from the Open Quantum Materials Database"}, "values": {"band_gap_eV": 1.02, "gap_type": "indirect, but nearly direct", "valence_top_at": "Γ", "conduction_bottom_at": "zone-boundary point k = (1, 0, −0.5)", "least_direct_gap_eV": 1.04, "least_direct_gap_at": "Γ", "numerical_error_eV": 0.25, "quasiparticle_weight_at_valence_top": 0.76, "quasiparticle_weight_at_conduction_bottom": 0.78, "gap_between_the_same_states_in_HSE06_eV": 0.76, "gap_between_the_same_states_with_bare_exchange_eV": 6.2, "band_gap_with_spin_orbit_eV": 0.97, "least_direct_gap_with_spin_orbit_eV": 0.99}, "ground_state": {"method": "r²SCAN+rVV10", "program": "dft", "energy_above_hull_meV_per_atom": 34, "band_gap_eV": 0.21, "band_gap_with_spin_orbit_eV": 0.13, "magnetic_order": "none"}, "notes_on_the_results": {"notes": ["Other k-points, in another valley or along a flat band, lie so near an edge in energy that whether the gap is direct is too close to tell. Taken at face value, the conduction band is 0.02 eV higher at Γ than at the zone-boundary point k = (1, 0, −0.5).", "On 64 k-points, with the screening and the empty bands cut off at 100 eV, G₀W₀'s gap is an unconverged 0.75 eV between the final edge states. Extrapolating the mesh, from 32 and 64 points, changes that by +0.05 eV. The DFT code's own correction for the incomplete basis, taken from two further runs on that finer mesh, one without it and one with it and with the program's own choice of bands and screening cutoff, changes it by +0.22 eV. The numerical error is about ±0.25 eV, mostly from the basis. The basis's share of that error isn't measured for this crystal, but is taken as 40% of the correction, and at least 0.25 eV.", "The compact d levels of Cu converge very slowly with the basis in GW, so where they form a band edge, the gap rests on the DFT code's correction for that basis, and may be off by a few tenths of an eV.", "With the coupling, r²SCAN's least direct gap is 0.23 eV. Its bands are taken not to be inverted, since the states on the gap's two sides don't exchange their weights on the elements.", "As is usual, this G₀W₀ takes only the self-energy's diagonal, and linearises the quasiparticle equation. The weights Z are from the runs without the basis correction.", "The DFT code gives the quasiparticle levels and their correction for the basis, and our own scripts extrapolate them in k-points and interpolate them onto a denser mesh of k-points."]}, "run_times": {"this_property": ["G₀W₀@HSE06 quasiparticle energies with their ground state (8 atoms, 32 k-points, 532 bands, 100 eV screening cutoff): 58 s on 16 vCPUs (AMD EPYC).", "G₀W₀@HSE06 quasiparticle energies with their ground state (8 atoms, 4×4×4 k-mesh, 532 bands, 100 eV screening cutoff): 77 s on 60 vCPUs (Intel Xeon).", "r²SCAN+rVV10 single point with band energies, 2 runs (8 atoms, 120 k-points): 17 s (bands at 2 k-points) and 23 s (bands at 22 k-points) on 4 vCPUs (AMD EPYC).", "G₀W₀@HSE06 quasiparticle energies without the basis correction, with their ground state (8 atoms, 4×4×4 k-mesh, 532 bands, 100 eV screening cutoff): 17 min on 4 vCPUs (Intel Xeon).", "G₀W₀@HSE06 quasiparticle energies with the basis correction, with their ground state (8 atoms, 4×4×4 k-mesh, 338 bands, 100 eV screening cutoff): 13 min on 4 vCPUs (Intel Xeon).", "r²SCAN single point, 2 runs (8 atoms): 8 s (48 k-points) and 20 s (200 k-points) on 4 vCPUs (AMD EPYC).", "r²SCAN single point with band energies (8 atoms, 120 k-points, bands at 172 k-points): 15 s on 16 vCPUs (AMD EPYC).", "r²SCAN single point with band energies (8 atoms, 120 k-points, bands at 10 k-points): 13 s on 4 vCPUs (AMD EPYC).", "r²SCAN+SOC single point with band energies, 2 runs (8 atoms, 75 k-points): 16 s (bands at 8 k-points) and 21 s (with a search for the band edges over many further k-points) on 16 vCPUs (AMD EPYC).", "r²SCAN single point with band energies, 2 runs (8 atoms): 16 s (75 k-points, bands at 8 k-points) and 18 s (120 k-points, bands at 2 k-points) on 4 vCPUs (AMD EPYC).", "Together these used 3.9 vCPU-hours."]}}